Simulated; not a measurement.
{"formula": "Cs2AgVS4", "space_group": "Fddd", "property": "spin–orbit splittings at the band edges", "method": {"name": "r²SCAN with spin–orbit coupling", "program": "dft", "known_error": "In our tests on 11 semiconductors with no atom heavier than tellurium, r²SCAN's split-off energies were typically 5% under the measured ones (in Carrier and Wei, arXiv:cond-mat/0403409), while its gaps are usually too narrow, and its spin splittings have had only one test against measurement (Sakano et al., arXiv:1205.3005)."}, "notes": ["The bands, and so the gap, were made self-consistent with spin–orbit coupling, with no atom moved.", "The crystal has an inversion, which with time reversal keeps every level twofold, so no band's spins are split.", "Coordinates of k are in the reciprocal axes of the conventional cell.", "The remaining notes are on the crystal's structure and ground state.", "r²SCAN+rVV10 puts Cu's and Ag's filled d levels too high, so such a compound's gap is typically 0.6 to 1.1 eV too narrow, and can close."], "structure": {"origin_choice": 2, "cell": {"a": 5.812, "b": 13.916, "c": 23.981}, "sites": [["Cs", "16g", 0.125, 0.125, 0.4448], ["Ag", "8a", 0.125, 0.125, 0.125], ["V", "8b", 0.125, 0.125, 0.625], ["S", "32h", 0.0799, 0.2823, 0.9283]], "relaxed_in": "r²SCAN+rVV10", "starting_structure": "a measured one from the Crystallography Open Database"}, "values": {"r²SCAN_gap_without_the_coupling_eV": 1.62, "r²SCAN_gap_with_the_coupling_eV": 1.62, "valence_top_at": "near k = (0.52, 0.02, 0.15)", "conduction_bottom_at": "Γ", "valence_spin_splitting_meV": 0, "valence_spin_splitting_coefficient_α_eV_Å": 0, "conduction_spin_splitting_meV": 0, "conduction_spin_splitting_coefficient_α_eV_Å": 0}, "ground_state": {"method": "r²SCAN+rVV10", "program": "dft", "energy_above_hull_meV_per_atom": 0, "magnetic_order": "none"}, "notes_on_the_results": {"notes": ["Without the coupling, neither edge is a threefold level that lies clear of the other bands, so no split-off energy is given."]}, "run_times": {"this_property": ["r²SCAN single point, 2 runs (16 atoms): 9 s (20 k-points) and 34 s (80 k-points) on 4 vCPUs (AMD EPYC).", "r²SCAN single point with band energies, 3 runs (16 atoms, 20 k-points): from 6 s (bands at 29 k-points) to 7 s (bands at 60 k-points) on 16 vCPUs (AMD EPYC), summing to 20 s.", "r²SCAN+SOC single point with band energies (16 atoms, 20 k-points, with a search for the band edges over many further k-points): 16 s on 16 vCPUs (AMD EPYC).", "Together these used 12 vCPU-minutes."]}}